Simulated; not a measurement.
{"material": "amorphous Hf₄₇La₃₂Zr₂₁ oxide", "family": "amorphous high-κ oxides", "design": {"base": "Hf", "second": "La", "second_percent": 32, "third": "Zr", "third_percent": 21, "fourth": null, "fourth_percent": 0, "nitrogen": 0}, "nominal_atomic_percent": {"Hf": 16.55, "La": 11.27, "O": 64.79, "Zr": 7.39}, "method": "One cell of this glass, which learned potentials quenched from the melt and DFT then relaxed. One cell's values scatter about the glass's. Springs kept the hot anions from pairing. So fast a quench leaves more disorder than a real glass has, and the composition may really crystallise or unmix. VASP then calculated the cells in r²SCAN+rVV10 at one k-point, without spin. A cell counts as relaxed if no force is over 0.15 eV/Å. A learned potential proposes how the ions follow a strain or a field, and directions in which it slides are pinned. That can leave one cell's modulus a fifth too high. The moduli are Voigt's averages, an upper bound. Neighbours are counted within 1.32 times the cation's usual distance to its three nearest anions, and their means are over the cations. The mean bond length averages each kind of bond's median. The formation energy is from the elements' crystals and molecules, whose runs had their own cutoff and k-meshes, with no correction. The electrons' responses are plain r²SCAN's. The spectrum is of independent electrons on a finer mesh, with the empty bands raised by HSE06's shift. Tauc's line is fitted where α is 30,000 to 200,000 per cm, and no gap is given where it ends well below the cells' lowest transitions. The index is at 633 nm, from ε∞ in a finite field, with that spectrum's dispersion.", "check_against_measurements": {"summary": "Against measurements on dense films and bulk glasses of oxides and oxynitrides, this method's mean error, and its root-mean-square error in a change, were: density 1% low and 5% (45 cases); Young's modulus 18% low and 21% (29 cases); index 1% high and 3% (34 cases); dielectric constant κ 3% low and 37% (76 cases); Tauc gap 13% low and 23% (31 cases, and 1 with no value). Over amorphous materials of all sorts, they were 1% high and 2% for 50 bond lengths, and 1% high and 13% for 53 coordination numbers. No formation energy or thermal conductivity was compared.", "properties": {"density": {"bar": "met", "least_change_taken_as_resolved": "12%"}, "Young's modulus": {"bar": "missed, with an error in a change of 21% (23% among films), against a bar of 11% and 64% for predicting no change", "least_change_taken_as_resolved": "26%"}, "refractive index": {"bar": "missed, with an error in a change of 4.1% among films, against a bar of 3.5% and 19% for predicting no change", "least_change_taken_as_resolved": "7%"}, "dielectric constant κ": {"bar": "missed, with an error in a change of 37% (45% among films), against a bar of 15% and 90% for predicting no change", "least_change_taken_as_resolved": "57%"}, "Tauc gap": {"bar": "missed, with an error in a change of 23%, against a bar of 9% and 39% for predicting no change", "least_change_taken_as_resolved": "26%"}, "mean bond length": {"bar": "missed, with an error in a change of 2.7% among films, against a bar of 2% and 22% for predicting no change", "least_change_taken_as_resolved": "4%"}, "mean coordination number": {"bar": "missed, with an error in a change of 13% (15% among films), against a bar of 10% and 69% for predicting no change", "least_change_taken_as_resolved": "17%"}}}, "known_limit": "In the comparison with measurements, five of nine films with much La or Zr had a calculated κ of 1.6 to 1.8 times the measured one, though two of LaLuO₃ had a third too little. So a rise in κ that comes from adding either may not be real.", "atoms_in_the_cell": {"Hf": 17, "La": 12, "O": 66, "Zr": 7}, "density_g_per_cm3": 7.423, "youngs_modulus_gpa": 122.112, "mean_coordination": 6.528, "mean_bond_length_angstrom": 2.257, "formation_energy_ev_per_atom": -3.744, "static_dielectric_constant": 19.473, "refractive_index": 2.071, "tauc_gap_ev": 5.418, "bulk_modulus_gpa": 101.997, "shear_modulus_gpa": 46.949, "electronic_dielectric_constant": 4.163, "hse06_gap_between_levels_at_gamma_ev": 4.994, "failures": [], "structure_from_the_learned_potential": {"cubic_cell_side_angstrom": 11.317, "positions_angstrom": {"Hf": [[8.368, 10.054, 11.313], [9.807, 3.651, 10.48], [9.904, 6.351, 1.085], [3.527, 3.393, 9.451], [4.028, 5.838, 2.82], [2.576, 10.735, 7.912], [10.169, 9.088, 2.507], [1.947, 8.362, 2.544], [10.224, 2.011, 5.001], [11.261, 7.481, 6.909], [9.882, 1.287, 1.705], [6.704, 10.793, 2.784], [1.573, 0.093, 4.193], [6.005, 10.796, 8.924], [8.657, 4.673, 7.601], [10.265, 5.555, 4.411], [0.838, 5.277, 9.186]], "La": [[6.743, 5.513, 10.617], [1.373, 3.956, 1.569], [6.635, 1.9, 11.123], [1.842, 3.271, 6.376], [7.102, 7.279, 3.294], [4.586, 9.428, 5.232], [6.913, 1.892, 6.294], [0.615, 9.21, 10.566], [3.222, 0.147, 1.045], [5.009, 8.608, 0.266], [3.458, 7.292, 8.609], [9.684, 0.23, 8.215]], "O": [[7.53, 10.146, 7.556], [3.065, 4.827, 4.858], [0.639, 1.292, 5.754], [5.19, 7.04, 9.964], [8.66, 2.952, 0.761], [9.098, 5.61, 10.784], [8.947, 2.202, 3.371], [8.531, 9.844, 3.507], [11.153, 0.959, 3.271], [9.119, 8.235, 0.814], [3.912, 3.88, 7.485], [1.282, 11.315, 11.274], [9.611, 9.412, 9.625], [2.162, 6.269, 2.172], [3.327, 7.631, 3.967], [5.256, 3.625, 10.391], [11.256, 3.813, 4.859], [9.122, 2.929, 6.528], [10.427, 4.843, 2.405], [4.271, 6.719, 6.502], [2.71, 8.996, 0.841], [8.046, 3.642, 9.391], [0.225, 7.923, 1.419], [8.352, 4.965, 4.287], [5.555, 5.671, 4.173], [6.275, 3.23, 2.216], [7.909, 0.235, 9.972], [2.871, 10.226, 3.155], [2.57, 2.478, 11.126], [0.283, 7.264, 8.909], [5.25, 0.807, 2.259], [0.64, 11.083, 8.635], [9.606, 7.263, 3.262], [0.163, 5.031, 11.135], [6.903, 9.459, 1.217], [2.7, 10.932, 5.862], [0.488, 9.575, 3.571], [5.538, 9.233, 3.197], [0.471, 6.908, 4.908], [2.792, 5.266, 9.82], [5.273, 6.68, 1.569], [7.882, 6.465, 8.46], [5.1, 11.111, 10.729], [10.166, 10.617, 1.049], [11.162, 2.374, 0.562], [7.964, 0.435, 1.358], [3.684, 3.982, 2.181], [6.774, 4.306, 6.817], [1.434, 5.659, 7.159], [9.856, 6.004, 6.439], [5.117, 2.855, 5.057], [1.435, 3.305, 8.759], [6.99, 9.056, 9.892], [2.921, 1.189, 8.754], [6.085, 1.312, 8.277], [2.6, 9.293, 9.364], [4.569, 9.992, 7.737], [7.921, 5.738, 1.63], [10.396, 4.495, 8.653], [6.558, 11.125, 4.876], [9.146, 0.414, 5.852], [6.956, 8.333, 5.485], [1.845, 8.308, 6.725], [2.673, 1.589, 3.271], [10.425, 1.901, 9.514], [9.72, 8.842, 6.838]], "Zr": [[2.412, 6.636, 5.511], [1.065, 1.501, 9.978], [8.061, 3.943, 2.581], [5.06, 4.835, 5.991], [8.281, 8.391, 8.475], [8.177, 9.862, 5.556], [4.586, 2.512, 3.189]]}}, "structure_relaxed_by_dft": {"cubic_cell_side_angstrom": 11.268, "positions_angstrom": {"Hf": [[8.31, 9.988, 11.251], [9.789, 3.617, 10.454], [9.891, 6.313, 1.096], [3.54, 3.381, 9.416], [4.012, 5.822, 2.744], [2.566, 10.643, 7.852], [10.11, 9.056, 2.491], [1.916, 8.33, 2.564], [10.174, 2.022, 4.976], [11.238, 7.487, 6.895], [9.811, 1.273, 1.696], [6.647, 10.746, 2.765], [1.548, 0.101, 4.182], [5.966, 10.767, 8.886], [8.633, 4.659, 7.598], [10.207, 5.55, 4.42], [0.849, 5.254, 9.18]], "La": [[6.715, 5.522, 10.61], [1.334, 3.864, 1.679], [6.622, 1.918, 11.012], [1.869, 3.209, 6.357], [7.069, 7.286, 3.233], [4.549, 9.348, 5.229], [6.877, 1.882, 6.331], [0.624, 9.16, 10.532], [3.198, 0.165, 1.054], [4.938, 8.586, 0.177], [3.418, 7.228, 8.522], [9.665, 0.206, 8.156]], "O": [[7.474, 10.169, 7.506], [3.057, 4.768, 4.817], [0.612, 1.268, 5.759], [5.185, 7.02, 9.834], [8.625, 2.923, 0.776], [9.095, 5.586, 10.737], [8.875, 2.178, 3.37], [8.462, 9.776, 3.474], [11.104, 0.985, 3.246], [9.058, 8.185, 0.826], [3.923, 3.892, 7.455], [1.255, 11.258, 11.239], [9.551, 9.331, 9.577], [2.085, 6.201, 2.234], [3.328, 7.578, 3.92], [5.253, 3.66, 10.353], [11.236, 3.805, 4.835], [9.081, 2.92, 6.512], [10.359, 4.787, 2.426], [4.253, 6.717, 6.404], [2.681, 8.941, 0.861], [8.019, 3.611, 9.378], [0.216, 7.884, 1.419], [8.304, 4.953, 4.306], [5.528, 5.637, 4.092], [6.235, 3.236, 2.195], [7.891, 0.232, 9.906], [2.838, 10.182, 3.159], [2.606, 2.411, 11.068], [0.372, 7.253, 8.887], [5.2, 0.811, 2.265], [0.652, 10.976, 8.609], [9.575, 7.216, 3.247], [0.191, 4.976, 11.129], [6.832, 9.399, 1.195], [2.709, 10.921, 5.824], [0.456, 9.555, 3.579], [5.492, 9.183, 3.179], [0.459, 6.929, 4.888], [2.801, 5.241, 9.796], [5.246, 6.651, 1.476], [7.862, 6.43, 8.441], [5.067, 11.08, 10.688], [10.114, 10.563, 1.041], [11.106, 2.335, 0.547], [7.906, 0.414, 1.347], [3.655, 3.962, 2.137], [6.755, 4.304, 6.808], [1.451, 5.652, 7.129], [9.853, 5.984, 6.449], [5.12, 2.838, 5.054], [1.45, 3.298, 8.73], [6.928, 9.036, 9.831], [2.894, 1.179, 8.639], [6.014, 1.369, 8.332], [2.656, 9.238, 9.359], [4.559, 9.953, 7.679], [7.894, 5.708, 1.617], [10.37, 4.477, 8.638], [6.52, 11.092, 4.848], [9.114, 0.418, 5.812], [6.937, 8.28, 5.495], [1.869, 8.325, 6.674], [2.622, 1.628, 3.266], [10.411, 1.894, 9.435], [9.682, 8.832, 6.81]], "Zr": [[2.385, 6.562, 5.448], [1.087, 1.466, 9.903], [8.021, 3.932, 2.591], [5.067, 4.827, 5.943], [8.205, 8.359, 8.404], [8.132, 9.84, 5.524], [4.565, 2.521, 3.18]]}}, "run_times": ["melt and quench on the learned potential PET-MAD-S 1.6 (with VASP's single points, to correct its pressure), 6 runs (97 to 102 atoms): 8,761 to 9,878 s each on 4 vCPUs (AMD EPYC).", "r²SCAN+rVV10 relaxation in VASP, 6 runs (97 to 102 atoms): 605 to 1,411 s each on 16 vCPUs (AMD EPYC, Intel Xeon).", "r²SCAN response to a field in VASP, 4 runs (97 to 102 atoms): 1,851 to 4,031 s each on 16 vCPUs (AMD EPYC, Intel Xeon).", "r²SCAN+rVV10 force constants in VASP, 4 runs (97 to 102 atoms): 810 to 1,510 s each on 16 vCPUs (AMD EPYC, Intel Xeon).", "r²SCAN+rVV10 elastic constants in VASP, 6 runs (97 to 102 atoms): 799 to 3,942 s each on 16 vCPUs (AMD EPYC, Intel Xeon).", "HSE06 levels in VASP, 4 runs (97 to 102 atoms): 253 to 614 s each on 16 vCPUs (AMD EPYC, Intel Xeon).", "r²SCAN optical spectrum in VASP, 4 runs (97 to 102 atoms): 881 to 1,941 s each on 16 vCPUs (AMD EPYC, Intel Xeon)."]}